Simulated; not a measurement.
{"formula": "BiIn3Br6", "space_group": "P2_1/c", "property": "relaxed structure and formation energy", "method": {"name": "r²SCAN+rVV10", "program": "dft"}, "notes": ["A learned potential took the relaxation's first steps, and DFT finished it. No distortion of lower symmetry was looked for, except any that an order of spins or orbitals brings, so the crystal may be unstable against one.", "The values with spin–orbit coupling rest on a further run, with no atom moved. All the others leave it out. In our tests on four compounds of Pb, formation energies lay 0.12 eV per atom below measured enthalpies on average without the coupling, and 0.03 below with it.", "The hull is built from a list of measured and predicted phases of these elements, in the same method. Most of those were relaxed by a learned potential and then loosely by DFT, which in a few left the potential's cell as it was.", "Without spin–orbit coupling, which lowers free atoms of Tl, Pb, Bi and Po, the cohesive energy is too high.", "A label such as In1 counts that element's sites, in the structure's order.", "Our list of phases has no other structure of this formula, so none was compared.", "Without spin–orbit coupling, the gap in r²SCAN+rVV10 of a compound of Pb, Bi or Po can be far wider than the real one, as it is in PbTe and Bi₂Te₃.", "With spin–orbit coupling a gap in r²SCAN+rVV10 is usually too narrow, so it needn't be nearer the real one than the gap without."], "values": {"formation_energy_eV_per_atom": -0.756, "energy_above_hull_meV_per_atom": 72, "cohesive_energy_eV_per_atom": 2.69, "band_gap_eV": 1.85, "gap_is_direct": true, "least_direct_gap_eV": 1.85, "density_g_per_cm3": 5.02, "volume_Å3_per_atom": 34.14, "magnetic_order": "none", "formation_energy_with_spin_orbit_eV_per_atom": -0.715, "band_gap_with_spin_orbit_eV": 1.17, "least_direct_gap_with_spin_orbit_eV": 1.17, "dimensions_of_bonding": 3, "is_polar": false, "nearest_neighbours_Å": {"Bi–Br": 2.87, "In–Br": 3.14}, "neighbours": {"Bi": "6 Br at 2.87 Å [BiBr₆ octahedron, angles 87 to 93°]", "In1": "6 Br (2 at 3.18 and 4 at 3.21 Å) [InBr₆ octahedron, angles 79 to 101°]", "In2": "7 Br at 3.14 to 3.62 Å [1 more Br at 4.10 Å]", "Br1": "1 Bi at 2.87 Å and 3 In (1 at 3.14, 1 at 3.18 and 1 at 3.35 Å)", "Br2": "1 Bi at 2.87 Å and 3 In (1 at 3.21, 1 at 3.31 and 1 at 3.48 Å)", "Br3": "1 Bi at 2.87 Å and 4 In at 3.21 to 3.62 Å"}, "lowest_mixture_of_other_formulas": [{"formula": "InBr3", "space_group": "C2/m", "share_of_atoms": 0.5, "formation_energy_eV_per_atom": -1.007, "structure_is_from": "the Materials Project"}, {"formula": "In7Br9", "space_group": "Pa-3", "share_of_atoms": 0.4, "formation_energy_eV_per_atom": -0.812, "structure_is_from": "the Materials Project"}, {"formula": "Bi", "share_of_atoms": 0.1}], "energy_above_that_mixture_meV_per_atom": 72}, "structure": {"cell": {"a": 7.204, "b": 8.687, "c": 12.584, "beta": 119.88}, "sites": [["Bi", "2a", 0, 0, 0], ["In", "2d", 0.5, 0, 0.5], ["In", "4e", 0.3077, 0.0919, 0.7554], ["Br", "4e", 0.083, 0.0662, 0.243], ["Br", "4e", 0.2147, 0.7087, 0.0743], ["Br", "4e", 0.3835, 0.1605, 0.0487]], "relaxed_in": "r²SCAN+rVV10", "before_relaxation": {"source": "a calculated one from the Alexandria database", "space_group": "P2_1/c", "cell": {"a": 7.66, "b": 8.672, "c": 13.365, "beta": 121.67}, "sites": [["Bi", "2a", 0, 0, 0], ["In", "2d", 0.5, 0, 0.5], ["In", "4e", 0.3013, 0.0792, 0.7683], ["Br", "4e", 0.0996, 0.0633, 0.2371], ["Br", "4e", 0.2401, 0.7177, 0.0787], ["Br", "4e", 0.3598, 0.1695, 0.0444]]}}, "notes_on_the_results": {"notes": ["Through its 6 Br, Bi shares edges with 6 In, and corners with 8 In. Through its 6 Br, In1 shares faces with 2 In, edges with 2 In, and corners with 6 Bi and 4 In (In–Br–In 108 to 129°). Through its 7 Br, In2 shares a face with 1 In, edges with 3 Bi and 4 In, and corners with 1 Bi and 6 In.", "The formation energy is relative to rhombohedral Bi, fcc In and solid Br₂.", "No moments survive from a start with parallel spins.", "The band gap is direct, at Γ."], "on_the_method": {"known_error": "On compounds with a large volume per atom in our tests, it missed measured formation enthalpies by 0.06 eV per atom and volumes by 1.7% on average. Its competing phases and elements may have used any of our builds. Put on one zero, their energies agreed within 0.13 meV per atom in nine of ten, but about one magnetic run in fifty ended in another state."}}, "run_times": {"relaxation_and_ground_state": ["The learned potential PET-MAD, first guess at the structure, which DFT may not use (20 atoms): 14 s on 4 vCPUs (AMD EPYC).", "r²SCAN+rVV10 single point, 2 runs (20 atoms, 12 k-points): 12 s and 33 s (spin-polarised) on 4 vCPUs (Intel Xeon 6975P-C).", "r²SCAN+rVV10 relaxation (20 atoms, 12 k-points, 8 steps): 52 s on 4 vCPUs (Intel Xeon 6975P-C).", "r²SCAN+rVV10 relaxation (20 atoms, 60 k-points, 2 steps): 12 s on 16 vCPUs (AMD EPYC).", "r²SCAN+rVV10 single point with band energies, 5 runs (20 atoms, 16 k-points): from 17 s (bands at 9 k-points) to 39 s (bands at 10 k-points) on 4 vCPUs, summing to 2.2 min.", "r²SCAN+rVV10+SOC single point with band energies, 2 runs (20 atoms, 12 k-points): 12 s (bands at 13 k-points) and 19 s (with a search for the band edges over many further k-points) on 16 vCPUs (AMD EPYC).", "Together these used 28 vCPU-minutes."]}}